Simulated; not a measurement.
{"formula": "Sr2Pd3PtIn4", "space_group": "P-4m2", "property": "optical response and colour of a metal", "method": {"name": "r²SCAN", "program": "dft", "known_error": "In our tests on 21 metals, its reflectance near 633 nm missed the measured one by 4 percentage points in the median, but by 19 to 28 in copper, TiN and AuAl₂, and in an earlier test by 38 in VN."}, "notes": ["The spectrum is that of independent particles, without local fields or spin–orbit coupling. The free electrons' damping isn't calculated, but taken as 0.1 eV. The transitions between bands are smeared by 0.1 eV, and their lifetimes, which would smooth peaks and dips, are left out.", "A reflectance is a flat surface's at normal incidence, and the colour is that of its mirror reflection in daylight. They and ε are means over polarisations. The film is free-standing and has that mean ε, and the sunlight is AM1.5G. The sphere is far smaller than the wavelength, and a value for a range is a mean over photon energy.", "The lowest plasmon is taken as the first energy at which ε₁ rises through zero with an ε₂ under 2, or under 5 if that zero is sharp. The strongest peak of energy loss can lie far higher. Over 8 eV ε₁ often grazes zero, so the plasmon can be many eV wide, and another zero could have counted. Its energy hasn't been tested against measurement."], "structure": {"cell": {"a": 4.763, "c": 10.36}, "sites": [["Sr", "2g", 0, 0.5, 0.2341], ["Pd", "1a", 0, 0, 0], ["Pd", "2g", 0, 0.5, 0.6249], ["Pt", "1b", 0.5, 0.5, 0], ["In", "1c", 0.5, 0.5, 0.5], ["In", "1d", 0, 0, 0.5], ["In", "2g", 0, 0.5, 0.8797]], "relaxed_in": "r²SCAN", "starting_structure": "a calculated one from the Alexandria database"}, "values": {"unscreened_plasma_energy_of_free_electrons_eV": 4.69, "least_unscreened_plasma_energy_over_polarisations_eV": 3.33, "polarisation_of_plasmon_and_onset": "across c", "lowest_plasmon_eV": 10.44, "interband_onset_eV": null, "reflectance_percent": {"450 nm": 50, "550 nm": 69, "633 nm": 71, "650 nm": 72}, "permittivity_at_633_nm": {"ε1": -12, "ε2": 11}, "interband_ε2": {"0.5 eV": 91, "0.75 eV": 53, "1 eV": 34, "1.25 eV": 24, "1.5 eV": 19, "2 eV": 10, "3 eV": 5.6, "5 eV": 5.0}, "plasmonic_quality_−ε1/ε2_at_633_nm": 1.1, "colour_CIELAB": {"L*": 86, "a*": -4, "b*": 15, "C*": 15}, "sunlight_absorbed_by_an_opaque_piece_percent": 30, "daylight_through_a_10_nm_film_percent": 41, "width_of_hyperbolic_range_eV": 0.0, "absorption_of_a_small_sphere_in_water_um2_per_um3": {"400 to 700 nm": 35, "700 to 1350 nm": 4.2}, "mean_interband_ε2_from_800_to_2500_nm": 39}, "ground_state": {"method": "r²SCAN", "program": "dft", "energy_above_hull_meV_per_atom": 42, "magnetic_order": "none"}, "notes_on_the_results": {"notes": ["The free electrons' plasma energy is 4.69 eV (5.2 across c and 3.3 along c). The plasmon is given for light polarised across c, where the crystal conducts best. That polarisation's ε₁ first rises through zero at 4.36 eV, but with an ε₂ of 3.9 that is too damped to count as a plasmon. With such a loss a zero counts only if its width is under a fifth of its energy, and this one's width is 2.16 eV. The lowest zero that is sharp, or has little loss, is the plasmon at 10.44 eV.", "Up to 8 eV, the mean ε₂ of the transitions between bands has a local peak of 5.1 at 5.0 eV. For light polarised across c, the ε₂ of the transitions between bands is already over 1 at 0.3 eV, the lowest energy that is looked at, so no onset is given. A clear window, in which it stays under 1 just above the plasmon, is looked for only where the plasmon lies under 5 eV.", "At 633 nm, depending on the polarisation, it reflects 73% across c and 68% along c, a contrast of 4 points by the unrounded values.", "Between 0.5 and 5 eV, a small sphere of it in water absorbs with its most prominent peak at 3.96 eV, where its cross-section for each volume is 73 μm² per μm³ and ε is −1.4 + 4.2i for the polarisation that absorbs most. The sphere's plasmon needs ε₁ near −3.5 and a small ε₂.", "From 6.71 eV to 7.30 eV, ε₁ is negative for one polarisation and positive for another, and that is the widest of several such stretches. But to count as hyperbolic it has to be larger in size than ε₂ in both, and no such range is 0.05 eV wide. Within that stretch it comes nearest at 6.92 eV, where ε is −0.17 + 3.2i across c and 0.26 + 2.8i along c."]}, "run_times": {"this_property": ["r²SCAN single point with independent-particle optics (10 atoms, 294 k-points, 147-point k-mesh for the optics, 172 bands, k·p interpolation between the k-points): 2.3 min on 4 vCPUs (AMD EPYC)."]}}